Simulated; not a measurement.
{"step": "CH3C(O)CHC(CH2)O* → CH3CCHC(CH2)O* + O*", "face": "η₂-CuAl(001)", "about": "Part of a network of reactions for the thermal atomic layer deposition of CuAl on itself. The slab was cut from the crystal at rev-vdW-DF2's lattice (a = 12.064, b = 4.085, c = 6.914 Å), and is 11.3 Å thick, with its lowest 70% of atoms held and Al and Cu outermost. That cell is monoclinic, with β = 124.9°. In rev-vdW-DF2 it had the lowest surface energy of 43 endings of 6 low-index faces that aren't polar, each in its smallest cell, at chemical potentials midway between those of the film's equilibria with its two neighbouring solids. In rev-vdW-DF2's tests of this slab with Cl, CO and an adatom, a finer k-mesh than the energies' moved an energy of adsorption by up to 0.02 eV (1.6%), a wider cell (where the site was the same) by 0.01 eV (1.1%), and more held layers by 0.05 eV (3.6%), where the percentages are of those energies' mean size. The film is taken to be this form of the crystal, though it may grow in another, or be amorphous.", "method": "Plane-wave PAW DFT in our DFT code. rev-vdW-DF2 made the structures and vibrations, from starts that learned potentials proposed, and r²SCAN+rVV10, optB88-vdW and RPBE are single points on those structures. optB88-vdW is close kin to rev-vdW-DF2, so their agreement shows little, and RPBE has no dispersion, so it binds large fragments too weakly. A star marks what is adsorbed. Each fragment is alone in its cell on a clean face, where a film that grows is crowded and rough. Energies are electronic, with no zero-point energy unless they say so. The slab is Al60Cu55, with its lowest 80 atoms held, in a cell of 1.23 nm² by 30 Å, with a dipole correction. Its k-mesh is 2×2 shifted for structures and 3×3 shifted for energies, which are extrapolated from a Gaussian smearing of 0.2 eV. Each energy had a search for lower electronic states. rev-vdW-DF2's also tested for a magnet, and the other methods have spin only where it found one. Wavenumbers are with the slab held still, so by the reduced mass the stretch of a bond to one of its atoms is too low, by up to about half where that atom is much the lighter. Reactants and products are each at their lowest found, and apart, from runs that aren't among those timed here. Atoms count as bonded within 1.22 times the sum of their covalent radii plus 0.1 Å, and hollows of different stacking aren't told apart.", "search": "The learned potential PET-MAD began 18 scans and 40 guesses with the bonds half made, and refined the lowest, which it also tried at 24 other places. Another learned potential climbed from 32 copies of the lowest tops. DFT tried 3 of the lowest paths, and a lower one may exist. Moves between sites and conformers are taken to be faster than the step. One calculator jumped between all these structures, which is the likely cause of any warning on its trajectory's energy.", "known_errors": ["Against 15 barriers of small molecules on Ru, Rh, Ir and NiAl, derived from measurements (three are those of functionals that match molecular beams, one of them RPBE), the mean absolute error was 0.41 eV (46% of the mean size) in rev-vdW-DF2, 0.50 (55%) in r²SCAN+rVV10, 0.35 (39%) in optB88-vdW and 0.16 (18%) in RPBE. On average rev-vdW-DF2 put the 7 from the gas 0.56 eV (77%) too low, the 5 splittings on the surface 0.29 eV (31%) too low and the 3 recombinations 0.28 eV (22%) too high. In rev-vdW-DF2, 29 differences between them of over 0.2 eV (0.87 on average) were 58% off, and 86% had the right sign. So rev-vdW-DF2 missed our pass mark (0.2 eV and 25%, with differences under 50% off and 85% right in sign). RPBE met it. Trends between faces are barely tested. No measured case had a halogen, a precursor or a large ligand, or was on Mo or a silicide.", "A random 162 steps were searched again on PET-MAD alone, about three times as hard and from another seed. In rev-vdW-DF2 its top was over 0.1 eV lower (about 14% of a typical barrier) in 24, and that much higher in 11. Only 10 of the lower ones were converged saddles that lead to the products, and those were at most 0.5 eV lower.", "As a test of the program alone, VASP made r²SCAN+rVV10 single points on the same structures for 1099 steps of smaller fragments without spin. Its barriers differed from our DFT code's by a mean 0.004 eV (0.6% of their mean size), and by at most 0.03."], "outcome": "The top is a saddle that was converged on DFT's forces, with a negative curvature along its mode. DFT relaxations from its two sides gave the structures before and after it. Those could stop at 0.05 eV/Å, so either may be a shelf and no true minimum.", "top_above_the_reactants_eV": {"rev-vdW-DF2": 1.33, "r²SCAN+rVV10": 1.33, "optB88-vdW": 1.32, "RPBE": 1.82, "range": "0.50 eV, 34% of their mean size (0.01 eV without RPBE)"}, "reaction_energy_eV": {"rev-vdW-DF2": -0.13, "r²SCAN+rVV10": 0.05, "optB88-vdW": -0.29, "RPBE": 0.0, "range": "0.34 eV, 289% of their mean size (0.34 eV without RPBE)", "signs": "differ"}, "rates": {"about": "By transition-state theory, at kT/h over the highest in free energy of the top and the two sides, with no tunnelling, diffusion or count of equivalent paths. Where two fragments meet, a constant is per site, and is to be multiplied by both coverages. The adsorbate's atoms vibrate harmonically on a rigid slab, with imaginary modes and those under 50 cm⁻¹ raised to that, which understates the entropy of what is loosely bound.", "°C": [200, 300, 400], "forward": {"rev-vdW-DF2_zero_point_change_to_the_top_eV": -0.09, "rev-vdW-DF2_prefactor_over_the_top_at_300_°C_per_s": "6.5e+11", "log10_rate_constant_per_s": {"rev-vdW-DF2": [-1.5, 0.9, 2.5], "r²SCAN+rVV10": [-1.5, 0.9, 2.5], "optB88-vdW": [-1.3, 1.0, 2.6], "RPBE": [-6.6, -3.4, -1.1], "range": [5.3, 4.4, 3.7], "range_without_RPBE": [0.2, 0.1, 0.1]}}, "backward": {"rev-vdW-DF2_zero_point_change_to_the_top_eV": -0.02, "rev-vdW-DF2_prefactor_over_the_top_at_300_°C_per_s": "7.3e+11", "log10_rate_constant_per_s": {"rev-vdW-DF2": [-3.5, -0.8, 1.1], "r²SCAN+rVV10": [-1.6, 0.8, 2.4], "optB88-vdW": [-5.1, -2.1, 0.0], "RPBE": [-7.3, -4.0, -1.6], "range": [5.7, 4.8, 4.0], "range_without_RPBE": [3.5, 2.9, 2.4]}}}, "in_rev-vdW-DF2": {"apart": {"CH3C(O)CHC(CH2)O*": "C to 1 Al; O to 1 Al (×2)", "CH3CCHC(CH2)O*": "C to 1 Al (×2); O to 1 Al", "O*": "O to 2 Al"}, "along_the_path": {"before": {"eV_against_the_top_on_the_structures_mesh": -0.44, "parting_C8–O13_Å": 1.42, "bonded": "C to 1 Al (×2); O to 1 Al (×2); C to 1 Al and 1 Cu"}, "top": {"eV_against_the_top_on_the_structures_mesh": 0.0, "parting_C8–O13_Å": 1.85, "bonded": "C to 1 Al (×2); O to 1 Al; C to 1 Al and 1 Cu; O to 2 Al and 1 Cu"}, "after": {"eV_against_the_top_on_the_structures_mesh": -0.41, "parting_C8–O13_Å": 2.65, "bonded": "C to 1 Al (×2); O to 1 Al; C to 1 Al and 1 Cu; O to 2 Al and 1 Cu"}}, "at_the_top": {"bonds_to_the_slab_Å": {"C1–Al(s)": [2.12], "O5–Al(s)": [1.82], "C6–Al(s)": [2.15], "C8–Cu(s)": [2.01], "C8–Al(s)": [2.42], "O13–Al(s)": [1.81, 1.88], "O13–Cu(s)": [2.2]}, "own_bonds_Å": {"C1–C4": 1.43, "C4–O5": 1.31, "C4–C6": 1.45, "C6–C8": 1.48, "C8–C9": 1.49}, "bader_charge_e": -2.98, "bader_charges_e": {"C1": -0.5, "C4": 0.68, "O5": -1.35, "C6": -0.42, "C8": -0.09, "C9": 0.04, "O13": -1.43}, "work_function_eV": {"clean": 4.09, "with_it": 3.88}, "d_band_centre_of_the_bonded_atoms_when_clean_eV": -3.45, "largest_move_of_a_slab_atom_Å": 0.54, "wavenumbers_cm-1": "231i 114 144 158 206 237 263 293 331 347 362 435 454 507 526 615 685 727 770 893 895 948 987 1024 1068 1147 1202 1336 1350 1359 1408 1420 1434 2896 2927 2957 2973 3003 3080", "structure_Å": "C1 0.00 0.00 2.25; H2 0.65 -0.76 2.71; H3 -1.03 -0.01 2.62; C4 0.57 1.30 2.08; O5 -0.24 2.28 1.77; C6 2.01 1.48 2.11; H7 2.50 0.90 2.90; C8 2.57 2.81 1.77; C9 3.14 3.61 2.90; H10 3.75 3.00 3.59; H11 2.27 3.99 3.48; H12 3.72 4.48 2.57; O13 4.12 2.23 0.94; Al(s) -0.22 -0.56 0.22; Al(s) -0.40 3.08 0.15; Al(s) 2.91 0.98 0.22; Cu(s) 2.01 3.52 -0.02; Cu(s) 5.80 1.21 -0.07; Al(s) 4.62 3.60 -0.14"}}, "run_times": ["a search for a fragment's poses with the learned potential PET-MAD (128 atoms): 1,001 s on 16 vCPUs (AMD EPYC).", "a search for a step's saddles with the learned potential PET-MAD (128 atoms): 1,330 s on 16 vCPUs (Intel Xeon).", "rev-vdW-DF2 search for a saddle and its ends in our DFT code, with the learned potential PET-MAD choosing the steps (128 atoms): 1,728 s on 16 vCPUs (Intel Xeon).", "rev-vdW-DF2 relaxation of a slab in our DFT code (115 atoms): 109 s on 16 vCPUs (Intel Xeon).", "rev-vdW-DF2 single point on a slab in our DFT code, with a search for lower electronic states, 3 runs (115 to 128 atoms): 36 to 521 s each on 16 vCPUs (AMD EPYC).", "r²SCAN+rVV10 single point on a slab in our DFT code, with a search for lower electronic states, 2 runs (115 to 128 atoms): 228 to 380 s each on 16 vCPUs (AMD EPYC, Intel Xeon).", "optB88-vdW single point on a slab in our DFT code, with a search for lower electronic states, 2 runs (115 to 128 atoms): 79 to 135 s each on 16 vCPUs (AMD EPYC, Intel Xeon).", "RPBE single point on a slab in our DFT code, with a search for lower electronic states, 2 runs (115 to 128 atoms): 82 to 85 s each on 16 vCPUs (AMD EPYC, Intel Xeon).", "searches for saddles and their ends with a learned potential, and not DFT (128 atoms): 10 s on one shared H100.", "rev-vdW-DF2 force constants of an adsorbate by finite differences in our DFT code, 3 runs (128 atoms): 828 to 2,158 s each on 16 vCPUs (Intel Xeon)."]}